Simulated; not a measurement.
{"formula": "VPd6Bi", "space_group": "P4/mmm", "property": "magnetocrystalline anisotropy and orbital moments", "method": {"name": "r²SCAN with spin–orbit coupling, in the projected form, by second variation, summed by tetrahedra", "program": "dft", "known_error": "On 20 ferromagnetic metals in our tests, given their measured structures and orders, it had the measured easy direction for 16 and the anisotropy constant within a factor of two for 10, but another order can reverse its sign. r²SCAN has no unique form for spins that can tilt. On 60 random magnets with small cells, in the DFT code but with smearing, older PAW data and coarser k-meshes, the spin–orbit part in its multicollinear form, which we trust less, differed from the projected form's by a median of 21%, and had the other sign for 6. In the projected form, second variation came within 10% of self-consistent runs for 56 of the 58 of those that had both."}, "notes": ["In the calculated order, spins are opposed in all of the V–V pairs at 3.99 Å and in none at 5.65 Å. The real crystal's pattern can be another.", "With so heavy an element, second variation can be a third off a self-consistent result.", "The anisotropy is for 0 K, and includes the dipolar energy. We haven't tested the orbital moments against measurements.", "The remaining notes are on the crystal's structure and ground state.", "r²SCAN can give a metal moments that are too large, or that the real one lacks, and can choose the wrong order."], "structure": {"cell": {"a": 3.994, "c": 7.984}, "sites": [["V", "1a", 0, 0, 0], ["Pd", "1c", 0.5, 0.5, 0], ["Pd", "1d", 0.5, 0.5, 0.5], ["Pd", "4i", 0, 0.5, 0.2326], ["Bi", "1b", 0, 0, 0.5]], "relaxed_in": "r²SCAN", "starting_structure": "a calculated one from the Alexandria database"}, "values": {"anisotropy_constant_MJ_per_m3": 1.73, "anisotropy_energy_meV_per_magnetic_atom": 1.4, "easy_axis": "c", "direction_is_clear_of_the_k_point_error": true, "orbital_moments_μB": {"spins along c": {"V": 0.042, "Bi": 0.002}, "spins along a": {"V": 0.054, "Bi": -0.003}}}, "ground_state": {"method": "r²SCAN", "program": "dft", "energy_above_hull_meV_per_atom": 9, "magnetic_order": "antiferromagnetic"}, "notes_on_the_results": {"notes": ["Spin–orbit coupling is added to the collinear state by second variation. In r²SCAN the spin moments within atomic spheres are V ±1.89 μB.", "The easy axis is c. Spins at right angles to it, along a, cost 1.37 meV per magnetic atom more, so K = 1.73 MJ/m³, to within about 0.11 from the k-points and how they are summed. Within the plane, a is easier than [110] by 0.23 meV per magnetic atom.", "In meV per magnetic atom, the energy along a less that along c is made of +1.41 from spin–orbit coupling in second variation with smearing, −0.04 from removing the smearing and +0.01 from the dipolar fields between the atoms (without a sample's shape). Half the change in each element's spin–orbit energy is V −0.02, Pd +0.25, Bi +0.54. That splits what two elements cause together equally between them, and would add up to the first part if second order were exact. Here the shares add up to +0.77, which is far from it, so they are at best a rough guide to which element causes the anisotropy.", "Orbital moments are means over a site's atoms, projected on orthogonalised (Löwdin) atomic orbitals, in second variation, and positive where parallel to the atom's spin.", "The dipolar part is summed over the spin density of the run without spin–orbit coupling. It leaves out each atom's field on itself, taking an atom to be all the points that lie nearest to it.", "In its projected form, r²SCAN sees the spin density only along the direction that is being tested, so a tilt of the spins away from that direction has no exchange field.", "The finest k-mesh has 1,960 points. The directions' energies are summed on it by tetrahedra, which have no smearing but converge more slowly with the k-mesh. The density, the spin and orbital moments and the elements' shares have a Gaussian smearing of 0.1 eV. The PAW data and the cutoff, of 429 eV, are the defaults of the DFT code."]}, "run_times": {"this_property": ["r²SCAN single point (16 atoms, 245 k-points, spin-polarised): 16 s on 8 vCPUs (Intel Xeon).", "NumPy and SciPy, dipolar sum over the spin density: 4 s on 8 vCPUs (Intel Xeon).", "r²SCAN single point with force-theorem magnetic anisotropy, continued from the converged state (16 atoms, 245 k-points, 1,960-point k-mesh for the non-self-consistent bands, spin-polarised): 2.8 min on 8 vCPUs (Intel Xeon).", "Together these used 25 vCPU-minutes."]}}